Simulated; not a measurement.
{"material": "amorphous SiO₂/largely crystalline HfO₂ with an oxide layer of Ce, at 10.9×10¹⁴ cations/cm²", "family": "thinner and thicker dipole layers between amorphous silica and largely crystalline hafnia", "design": {"dopant": "Ce", "codopant": null, "share": 50, "cations": 12}, "added_cations_1e14_per_cm2": {"Ce": 10.88}, "method": "Learned potentials made this structure. NEP89 quenched the two films, and PET-MAD relaxed them, and then, with every mass set to 25 u, melted the middle of the stack at 5000 K, held it at 3200 K for 4.5 ps, cooled it to 1400 K in 9 ps and then to 100 K, and relaxed it. r²SCAN at 500 eV (PAW, Γ point, dipole correction) then relaxed it for up to 12 steps, towards 0.12 eV/Å. Atoms tagged 0 stayed where the potentials put them, and those tagged 2 moved as one body. The undoped stacks' and crystalline oxides' values were calculated beforehand in the DFT code, with the same PAW files. A threshold shift is the vacuum step of a blank, which is the same stack with a layer of HfO₂, less this stack's. The blank's layer has as many cations as this one. What HSE06 adds to the blank is taken from a blank with eight. No cell was tested for whether bonds still join the silica to the hafnia.", "check_against_measurements": "At this dose the method failed its check. With La, Al and Y, mean shifts from the blank were 0.37 V off, where predicting no shift gives 0.29, though the three came out in the measured order. From the stack with no layer, which wasn't the check's zero, they were 0.20 V off. The measured values were interpolated or scaled from other doses, and the other elements and quantities are unchecked at this one. No measured shift was compared for Ce.", "limits": "There is no silicon channel, gate metal or fixed charge, and the layer was put at the interface by hand. The potentials have no explicit long-range electrostatics. PET-MAD's energies favour large dipoles more than r²SCAN's do, so it probably exaggerates differences between layers. The slab's free faces can set its gap. The melt's height is fixed by an assumed volume for each oxide, which the added thickness mostly repeats.", "note": "This is one small glass. Its step scatters from glass to glass by 0.6 to 1.2 V, depending on the layer, so only the mean of many is a prediction. A state's shares are as the DFT code divides it among the atoms, and another division would give other shares.", "zero_of_the_shifts": "The blank only adds HfO₂ to HfO₂, which should shift nothing, yet its vacuum step lies 0.41 ± 0.05 V from that of the stack with no layer, for an unknown cause. So the zero of these shifts is unsure by about that much, and those from the blank were mostly more negative than the measured ones.", "threshold_shift_of_all_cells_V": {"mean": -0.742, "standard_error": 0.063, "cells": 125, "mean_from_the_stack_with_no_layer": -0.341}, "r2SCAN": {"vacuum_step_hafnia_less_silica_eV": -1.062, "slab_gap_eV": 1.169, "highest_filled_state_shares": {"O": 0.88, "Si": 0.0, "Hf": 0.04, "Ce": 0.08}, "lowest_empty_state_shares": {"O": 0.03, "Si": 0.0, "Hf": 0.0, "Ce": 0.96}, "threshold_shift_V": -0.885, "largest_force_left_eV_per_angstrom": 0.09, "dopants": {"Ce": {"effective_coordination_number": 5.28, "oxygen_bond_angstrom": 2.263, "share_of_its_oxygens_on_Si": 0.34, "share_of_its_oxygens_on_Hf": 0.48}}, "Si_O_Si_bridges": 40, "oxygens_on_one_Si": 16, "O_O_bonds": 0}, "structure_from_the_learned_potentials": {"cell_angstrom": [10.5, 10.5, 31.0], "elements": "O O O O O Si O Si O O O O Si O Si O Si O Si O O O O Si O Si Si Si O Si O O O Si O Si Si O Si Si O O Si O O Si O Si O O O O O O O Si Si O O O O Si O O O O O O Si O O Si O O O O Hf O Hf Hf Hf Hf O O O O O O O Hf O O O O O O Hf O Hf Hf O O O O O O Hf O O O O Hf O Hf O O O Hf O Hf O O O O Hf O O O O O Hf Hf Hf O O Hf Hf O O Hf O Hf Hf Hf O Ce O Ce O O O Ce O O O O Ce O Ce O O O O Ce Ce O O O Ce O Ce Ce O O Ce O Ce O O O", "tags": "111010001010100110011111111010010001111111010010001100111010000001000010112111222221212221211121221211112122112121212222221122122212111112112112111111111111111111111111111111111111", "positions_angstrom": [[3.29, 2.053, 9.662], [2.415, 7.516, 9.727], [3.554, 6.753, 11.801], [7.817, 4.798, 8.036], [2.94, 0.519, 13.19], [1.522, 1.25, 6.286], [5.402, 3.393, 7.779], [4.64, 0.647, 6.417], [9.025, 8.73, 15.73], [2.52, 8.545, 5.466], [3.858, 5.006, 9.735], [1.077, 5.396, 6.766], [4.31, 0.807, 9.46], [9.558, 6.74, 7.997], [8.636, 4.002, 6.88], [9.49, 0.924, 9.324], [2.886, 6.11, 10.477], [3.071, 0.876, 6.171], [10.462, 2.067, 8.639], [4.569, 8.697, 13.199], [4.257, 2.862, 13.873], [7.409, 6.793, 9.434], [6.618, 3.192, 11.861], [0.1, 5.785, 11.489], [5.866, 0.716, 13.021], [5.582, 9.862, 13.89], [4.97, 7.363, 12.332], [1.106, 8.886, 6.183], [0.312, 7.326, 11.976], [4.436, 5.568, 5.784], [0.708, 10.421, 5.723], [0.731, 2.887, 9.814], [4.964, 9.688, 5.783], [10.241, 6.297, 6.578], [1.336, 2.779, 5.68], [7.738, 3.05, 15.751], [1.95, 2.155, 10.604], [5.464, 1.022, 10.539], [6.433, 1.578, 11.756], [8.847, 0.055, 10.581], [1.524, 5.339, 10.838], [9.447, 5.396, 10.303], [2.011, 4.146, 6.312], [7.894, 9.324, 10.039], [1.316, 8.785, 7.809], [4.153, 4.334, 8.264], [9.828, 9.838, 11.674], [5.995, 3.208, 6.255], [0.04, 7.7, 5.8], [4.352, 5.691, 7.405], [1.428, 0.666, 10.932], [10.052, 4.899, 12.746], [7.597, 3.036, 6.149], [9.241, 5.176, 5.911], [3.314, 9.97, 9.607], [2.909, 2.157, 13.351], [7.304, 7.911, 10.586], [9.753, 3.099, 7.621], [8.068, 7.285, 11.881], [5.626, 4.54, 5.39], [3.855, 8.33, 7.704], [4.02, 8.399, 6.075], [4.667, 7.1, 5.338], [5.421, 1.825, 5.651], [1.115, 1.322, 7.83], [5.744, 7.974, 11.024], [2.792, 3.655, 7.665], [5.012, 0.698, 8.001], [2.661, 8.774, 8.727], [3.067, 4.83, 5.27], [1.197, 5.75, 16.628], [8.626, 5.834, 8.966], [10.125, 3.271, 21.14], [1.986, 1.697, 19.533], [2.036, 2.146, 25.728], [6.724, 9.178, 17.038], [6.854, 2.727, 18.886], [2.457, 3.132, 21.549], [7.286, 8.544, 25.301], [2.034, 5.957, 24.206], [0.286, 8.545, 25.304], [0.286, 3.293, 25.303], [7.286, 7.07, 23.913], [9.031, 6.039, 17.367], [0.285, 9.795, 23.719], [6.862, 4.694, 19.831], [0.286, 1.822, 23.914], [5.537, 7.399, 25.727], [0.286, 4.545, 23.721], [9.902, 4.146, 17.77], [9.034, 9.838, 25.675], [2.013, 5.765, 22.069], [9.359, 0.62, 22.135], [0.344, 10.398, 20.305], [9.035, 2.146, 25.727], [3.286, 1.108, 17.057], [3.786, 8.543, 25.305], [7.285, 1.821, 23.913], [6.165, 6.812, 20.318], [5.535, 5.957, 24.205], [10.315, 7.218, 20.924], [2.037, 8.557, 21.482], [2.328, 0.639, 22.104], [10.395, 5.237, 19.402], [2.035, 7.397, 25.73], [8.739, 5.453, 22.084], [5.535, 0.708, 24.203], [9.036, 7.397, 25.729], [6.641, 3.388, 16.931], [8.272, 6.484, 14.402], [3.784, 4.543, 23.722], [0.107, 5.166, 21.426], [7.285, 9.794, 23.718], [9.644, 7.186, 18.984], [3.784, 9.793, 23.72], [6.993, 9.074, 14.019], [2.033, 9.838, 25.678], [2.035, 0.708, 24.204], [0.286, 7.072, 23.914], [9.036, 0.709, 24.202], [5.535, 2.148, 25.728], [5.535, 4.589, 25.68], [8.515, 8.834, 21.269], [4.791, 10.256, 15.267], [7.285, 3.293, 25.304], [3.786, 1.821, 23.915], [5.032, 3.348, 21.524], [3.785, 7.07, 23.917], [7.283, 4.544, 23.72], [2.033, 4.588, 25.681], [3.874, 1.775, 20.913], [9.036, 5.958, 24.205], [7.044, 4.042, 21.702], [0.75, 0.028, 16.76], [1.035, 3.17, 17.232], [3.819, 9.322, 21.656], [3.604, 4.858, 21.242], [9.035, 4.587, 25.677], [5.634, 8.515, 21.226], [2.857, 2.887, 18.029], [5.536, 9.839, 25.677], [0.045, 9.051, 21.74], [0.768, 1.74, 21.2], [3.786, 3.293, 25.305], [2.367, 2.875, 11.989], [7.701, 4.968, 12.758], [5.614, 5.736, 22.022], [8.797, 10.486, 17.079], [4.72, 2.264, 19.041], [1.315, 7.581, 18.637], [9.214, 3.769, 15.829], [9.047, 8.378, 13.595], [5.708, 6.113, 13.077], [2.75, 5.221, 14.241], [7.946, 1.435, 15.704], [4.335, 6.506, 19.711], [4.776, 4.652, 14.949], [7.933, 1.067, 11.422], [7.373, 7.177, 16.394], [7.574, 7.338, 19.037], [6.952, 0.645, 18.744], [0.973, 9.25, 13.951], [7.022, 3.8, 14.47], [1.674, 9.765, 18.678], [1.112, 4.395, 15.02], [1.791, 2.279, 14.556], [7.36, 2.262, 20.876], [3.791, 10.251, 19.861], [2.331, 10.465, 15.363], [5.367, 6.34, 16.235], [1.553, 9.367, 11.987], [2.91, 6.364, 17.811], [3.508, 4.277, 16.698], [9.66, 9.138, 18.419], [5.06, 10.332, 17.607], [8.811, 2.64, 18.382], [7.38, 10.44, 21.2], [5.214, 0.574, 22.015], [3.24, 8.906, 17.284], [2.859, 4.518, 19.33]]}, "structure_after_r2SCAN": {"cell_angstrom": [10.5, 10.5, 31.0], "elements": "O O O O O Si O Si O O O O Si O Si O Si O Si O O O O Si O Si Si Si O Si O O O Si O Si Si O Si Si O O Si O O Si O Si O O O O O O O Si Si O O O O Si O O O O O O Si O O Si O O O O Hf O Hf Hf Hf Hf O O O O O O O Hf O O O O O O Hf O Hf Hf O O O O O O Hf O O O O Hf O Hf O O O Hf O Hf O O O O Hf O O O O O Hf Hf Hf O O Hf Hf O O Hf O Hf Hf Hf O Ce O Ce O O O Ce O O O O Ce O Ce O O O O Ce Ce O O O Ce O Ce Ce O O Ce O Ce O O O", "tags": "111010001010100110011111111010010001111111010010001100111010000001000010112111222221212221211121221211112122112121212222221122122212111112112112111111111111111111111111111111111111", "positions_angstrom": [[3.294, 2.047, 9.66], [2.398, 7.509, 9.708], [3.516, 6.76, 11.777], [7.817, 4.798, 8.036], [2.798, 0.517, 13.19], [1.522, 1.25, 6.286], [5.402, 3.393, 7.779], [4.64, 0.647, 6.417], [8.9, 8.817, 15.667], [2.52, 8.545, 5.466], [3.852, 5.007, 9.735], [1.077, 5.396, 6.766], [4.31, 0.796, 9.458], [9.558, 6.74, 7.997], [8.636, 4.002, 6.88], [9.458, 0.951, 9.326], [2.86, 6.106, 10.456], [3.071, 0.876, 6.171], [10.462, 2.067, 8.639], [4.456, 8.758, 13.105], [4.121, 2.82, 13.939], [7.401, 6.801, 9.41], [6.567, 3.196, 11.835], [0.088, 5.79, 11.477], [5.806, 0.735, 13.024], [5.464, 9.882, 13.872], [4.914, 7.418, 12.28], [1.106, 8.886, 6.183], [0.28, 7.33, 11.953], [4.436, 5.568, 5.784], [0.708, 10.421, 5.723], [0.731, 2.893, 9.804], [4.964, 9.688, 5.783], [10.241, 6.297, 6.578], [1.336, 2.779, 5.68], [7.562, 3.131, 15.662], [1.941, 2.138, 10.583], [5.467, 0.994, 10.533], [6.4, 1.583, 11.759], [8.816, 0.073, 10.57], [1.499, 5.334, 10.811], [9.42, 5.398, 10.315], [2.011, 4.146, 6.312], [7.856, 9.354, 10.008], [1.316, 8.785, 7.809], [4.153, 4.334, 8.264], [9.81, 9.84, 11.637], [5.995, 3.208, 6.255], [0.04, 7.7, 5.8], [4.352, 5.691, 7.405], [1.411, 0.643, 10.869], [10.057, 4.901, 12.74], [7.597, 3.036, 6.149], [9.241, 5.176, 5.911], [3.322, 9.956, 9.617], [2.779, 2.154, 13.366], [7.266, 7.937, 10.54], [9.753, 3.099, 7.621], [8.019, 7.333, 11.846], [5.626, 4.54, 5.39], [3.855, 8.33, 7.704], [4.02, 8.399, 6.075], [4.667, 7.1, 5.338], [5.421, 1.825, 5.651], [1.115, 1.322, 7.83], [5.699, 7.994, 10.965], [2.792, 3.655, 7.665], [5.012, 0.698, 8.001], [2.661, 8.774, 8.727], [3.067, 4.83, 5.27], [0.944, 5.815, 16.478], [8.626, 5.834, 8.966], [9.843, 3.424, 21.057], [1.786, 1.832, 19.466], [1.752, 2.28, 25.63], [6.582, 9.304, 16.972], [6.6, 2.887, 18.802], [2.182, 3.292, 21.477], [7.001, 8.678, 25.203], [1.75, 6.092, 24.108], [0.001, 8.679, 25.206], [0.001, 3.428, 25.205], [7.002, 7.205, 23.815], [8.799, 6.132, 17.282], [0.0, 9.93, 23.621], [6.598, 4.82, 19.738], [0.002, 1.957, 23.816], [5.252, 7.533, 25.629], [0.002, 4.68, 23.623], [9.7, 4.267, 17.677], [8.749, 9.972, 25.576], [1.752, 5.943, 21.969], [9.061, 0.736, 22.042], [0.002, 10.616, 20.193], [8.75, 2.28, 25.629], [3.145, 1.244, 16.948], [3.502, 8.678, 25.206], [7.0, 1.955, 23.815], [5.909, 6.944, 20.228], [5.25, 6.092, 24.107], [10.059, 7.376, 20.829], [1.747, 8.82, 21.113], [2.06, 0.774, 22.001], [10.177, 5.349, 19.32], [1.751, 7.531, 25.632], [8.455, 5.605, 21.966], [5.25, 0.842, 24.105], [8.751, 7.531, 25.631], [6.428, 3.468, 16.808], [8.231, 6.5, 14.318], [3.499, 4.678, 23.624], [-0.16, 5.323, 21.348], [7.0, 9.929, 23.619], [9.391, 7.282, 18.901], [3.499, 9.928, 23.622], [6.845, 9.041, 14.032], [1.748, 9.973, 25.58], [1.75, 0.843, 24.106], [0.001, 7.206, 23.816], [8.751, 0.843, 24.104], [5.251, 2.282, 25.63], [5.25, 4.724, 25.582], [8.224, 8.944, 21.206], [4.63, 10.258, 15.226], [7.001, 3.427, 25.206], [3.501, 1.956, 23.816], [4.766, 3.501, 21.445], [3.5, 7.204, 23.819], [6.999, 4.679, 23.622], [1.748, 4.723, 25.582], [3.62, 1.94, 20.84], [8.751, 6.092, 24.106], [6.796, 4.182, 21.616], [0.558, 0.127, 16.804], [0.834, 3.289, 17.152], [3.55, 9.481, 21.551], [3.346, 5.009, 21.181], [8.75, 4.721, 25.579], [5.352, 8.678, 21.081], [2.648, 2.978, 17.943], [5.251, 9.973, 25.579], [-0.29, 9.244, 21.624], [0.514, 1.916, 21.106], [3.501, 3.427, 25.207], [2.317, 2.86, 11.973], [7.628, 5.054, 12.726], [5.348, 5.885, 21.927], [8.593, 10.6, 17.06], [4.503, 2.431, 18.975], [1.034, 7.661, 18.491], [9.034, 3.864, 15.722], [8.996, 8.452, 13.573], [5.655, 6.195, 13.061], [2.605, 5.226, 14.158], [7.794, 1.522, 15.607], [4.091, 6.628, 19.61], [4.613, 4.691, 14.896], [7.91, 1.052, 11.464], [7.18, 7.287, 16.269], [7.302, 7.441, 18.919], [6.716, 0.786, 18.651], [0.843, 9.269, 13.938], [6.852, 3.888, 14.384], [1.464, 9.827, 18.741], [0.878, 4.445, 14.862], [1.608, 2.296, 14.511], [7.081, 2.398, 20.784], [3.594, 10.409, 19.753], [2.12, 10.504, 15.387], [5.242, 6.435, 16.126], [1.531, 9.37, 11.98], [2.626, 6.404, 17.748], [3.353, 4.414, 16.686], [9.392, 9.232, 18.404], [4.862, 10.416, 17.547], [8.571, 2.79, 18.285], [7.094, 10.592, 21.088], [4.931, 0.709, 21.924], [3.028, 9.04, 17.249], [2.602, 4.642, 19.25]]}, "run_times": ["melt and quench of 2 cells with the learned potential PET-MAD, 64 runs (180 atoms): 2,544 to 5,465 s each on 4 vCPUs (AMD EPYC, Intel Xeon).", "r²SCAN relaxation, 127 runs (180 atoms): 558 to 12,392 s each on 16 vCPUs (AMD EPYC, Intel Xeon).", "HSE06 single point, 4 runs (180 atoms): 775 to 987 s each on 16 vCPUs (AMD EPYC, Intel Xeon)."]}